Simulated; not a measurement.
{"formula": "AgMg2InTe4", "space_group": "I-42m", "property": "band gap", "method": {"name": "HSE06, without phonons or spin–orbit coupling, but for the values that name the coupling", "program": "dft", "known_error": "In our tests on 80 compounds of Cu or Ag, HSE06 missed the measured gap by 0.35 eV on average, and was usually too narrow."}, "notes": ["The change that spin–orbit coupling makes to the gap is from HSE06 made self-consistent with it."], "structure": {"cell": {"a": 6.483, "c": 12.724}, "sites": [["Ag", "2a", 0, 0, 0], ["Mg", "4d", 0, 0.5, 0.25], ["In", "2b", 0, 0, 0.5], ["Te", "8i", 0.2496, 0.2496, 0.1259]], "relaxed_in": "r²SCAN+rVV10", "starting_structure": "a calculated one from the Alexandria database"}, "values": {"band_gap_eV": 2.05, "gap_type": "direct", "valence_top_at": "Γ", "conduction_bottom_at": "Γ", "least_direct_gap_eV": 2.05, "band_gap_with_spin_orbit_eV": 1.79, "least_direct_gap_with_spin_orbit_eV": 1.79}, "ground_state": {"method": "r²SCAN+rVV10", "program": "dft", "energy_above_hull_meV_per_atom": 9, "band_gap_eV": 1.65, "band_gap_with_spin_orbit_eV": 1.43, "magnetic_order": "none"}, "run_times": {"this_property": ["HSE06 single point with band energies (8 atoms, 32 k-points, bands at 1 k-point): 21 s on 16 vCPUs (AMD EPYC).", "HSE06 single point (8 atoms, 16 k-points): 10 s on 16 vCPUs (AMD EPYC).", "HSE06+SOC single point (8 atoms, 16 k-points): 49 s on 16 vCPUs (AMD EPYC).", "Together these used 21 vCPU-minutes."]}}